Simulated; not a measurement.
{"formula": "FeHfTaO6", "space_group": "P4_2nm", "property": "altermagnetism and spin splitting", "method": {"name": "r²SCAN+U (U = 2.5 eV on Fe)", "program": "dft", "known_error": "Its classing of a given order agreed with a second analysis for all 137 antiferromagnets in our tests, so it is as sure as the calculated order and structure."}, "notes": ["These values belong to the calculated collinear order, which may well not be the real one, and another order would have others.", "In the calculated order, spins are opposed in half of the Fe–Fe pairs at 4.74 Å and in half at 5.74 Å. The real crystal's pattern can be another.", "The values leave out spin–orbit coupling.", "The remaining notes are on the crystal's structure and ground state.", "In our tests on oxides, the gap in r²SCAN with a U missed measured ones by 0.5 eV on average, and was about as often too wide as too narrow.", "r²SCAN+U can choose the wrong magnetic order, or give one to a crystal that really has none."], "structure": {"cell": {"a": 4.739, "c": 9.316}, "sites": [["Fe", "2a", 0, 0, 0], ["Hf", "2a", 0, 0, 0.3317], ["Ta", "2a", 0, 0, 0.6661], ["O", "4c", 0.1908, 0.1908, 0.8303], ["O", "4c", 0.1962, 0.1962, 0.5076], ["O", "4c", 0.2021, 0.2021, 0.1643]], "relaxed_in": "r²SCAN+U (U = 2.5 eV on Fe)", "starting_structure": "a calculated one from the Alexandria database"}, "values": {"is_altermagnet": false, "largest_spin_moment_within_a_sphere_μB": 4.06, "best_other_order_less_best_altermagnet_meV_per_magnetic_atom": -6.9}, "ground_state": {"method": "r²SCAN+U", "program": "dft", "energy_above_hull_meV_per_atom": 32, "magnetic_order": "antiferromagnetic"}, "notes_on_the_results": {"notes": ["It isn't an altermagnet, since a translation takes one spin's atoms to the other's, which makes the two spins' bands the same at every k-point. Of the orders that were searched, the best altermagnet lies 6.9 meV per Fe higher. That compares the best order of each sort on the structure and k-points of the search's rougher runs, and so leaves out what each gains by relaxing."]}}